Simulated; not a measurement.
{"property": "core-level binding energies and their shifts (XPS)", "surface": "hydroxylated monoclinic ZrO₂(-111), with 4.5 bridging OH per nm²", "species": "PH3 (phosphine), adsorbed whole. Its P is bonded to 1 Zr of the surface.", "structure_from": "r²SCAN+rVV10 in our DFT code relaxed it, after a search with a learned potential. It's the lowest structure found in which the adsorbate stays whole, and its reactions, which may lead lower, weren't searched for. In that functional it lies at -0.60 eV from the clean slab and the free adsorbate.", "series": ["Core levels after adsorption of the hydrides of Si, P, S and Cl on hydroxylated monoclinic ZrO₂(-111), with 4.5 bridging OH per nm², changing the element", "Core levels after adsorption of the hydrides of group 15 on hydroxylated monoclinic ZrO₂(-111), with 4.5 bridging OH per nm², changing the element", "Core levels after adsorption of the compounds MH3 on hydroxylated monoclinic ZrO₂(-111), with 4.5 bridging OH per nm², changing the central atom M", "Core levels after adsorption of PH3 on hydroxylated crystalline oxides, changing the oxide", "Core levels after adsorption of PH3 on monoclinic ZrO₂(-111), changing how the surface is ended"], "slab": "The slab was cut from the bulk crystal, with 3 trilayers, of which the lowest is held. Water was split on it, at places that were sought with the learned potential PET-MAD and ranked in r²SCAN+rVV10. Its back has the same ending, which is held too. Here its cell has 15 H, 78 O, 36 Zr and P in all, on 1.33 nm², which makes 0.75 of the added species per nm². Every OH bridges two Zr, whereas half of those on the like face of HfO₂ are terminal, so the two differ in their sites as well as their cation.", "definition": "A binding energy is the energy that takes one electron out of that atom's core shell, with the other electrons relaxed and the nuclei held, as in the main line of an X-ray photoelectron spectrum (XPS). It counts from the clean face's vacuum level, with the substrate's own lines held where they are on the clean face, as spectra are aligned in practice. A measured spectrum counts from the sample's Fermi level, and so lies several eV lower, so it's the distances between the lines here, the substrate's included, that compare with one. A shift is this line less the other, so that a positive one is a higher binding energy. Its initial-state part is the change in the depth of the shell's Kohn–Sham level without a hole, and its final-state part is the rest, which is negative where the hole is better screened. Satellites, multiplets and vibrations are left out.", "method": "Plane-wave PAW DFT in VASP 6.6.1, in r²SCAN, HSE06 and PBEsol, all on that one structure, with a cutoff of 450 eV, real-space projectors, Gaussian smearing of 0.05 eV, the Γ point, and the Coulomb kernel cut off across the vacuum. The PAW files are H, O, Zr_sv and P_GW. Each energy is the difference of two self-consistent total energies, with and without the hole (ΔSCF). The hole is spherical and has no spin, and the rest of the core is frozen. The runs have no spin. The electron leaves the slab. Our own classical correction turns the thin slab, with a hole in every cell, into a thick solid with one hole. It treats the hole as a charge in a layered dielectric (after Komsa and Pasquarello, Phys. Rev. Lett. 110, 095505, 2013), whose permittivity is the slab's own answer to a field in r²SCAN. With a hole the bands' fillings are held, with few or no empty bands, so VASP's warnings of too few bands and of their order are expected. The energy is minimised until a step gains under 3 meV, or for at most 16 steps (twice, if those still gain over 30), in PBEsol from the ground state's orbitals, and then in each other functional from the last one's. That aims at the state which grows out of the ground state, though where the hole pulls an empty level down, electrons can drift into it. Charges are Bader's, from critic2, and count the hole's own. They're only a rough guide to a shift, since a hole makes its atom's basin swell, and the border between two atoms of one element moves easily. So a species' gain of Bader electrons overstates what the hole draws from the slab, most of all where its atom is bonded to the surface. A bond here is a distance within about 0.4 Å of the sum of two covalent radii.", "scale": "The calculation gives only differences, so each functional is made to match one measured line of each element, which no shift depends on: P 2p3/2 at 137.04 eV in PH3 gas (our estimate from the 136.87 eV of Perry et al., 1974, on a later calibration); Zr 3d5/2 at 178.8 eV from the Fermi level in zirconium (as given by the X-Ray Data Booklet), with HSE06 made to match r²SCAN on ZrCl4 gas instead; O 1s at 539.9 eV in H2O gas (as given by Ozaki et al., 2016). ", "known_errors": "Our lab check was on OH, water and small molecules on oxides, half of them on TiO₂. r²SCAN missed 14 measured shifts between two lines of one element in one sample by 0.30 eV on average, or 11% of their mean size (HSE06 by 0.31 eV and PBEsol by 0.29 eV), and by 1.1 at most, and had the right sign in 14 of the 14 of 0.2 eV or more. It missed 4 distances between lines of unlike elements by 0.34 eV on average, or 0.16% (HSE06 by 0.26 eV and PBEsol by 0.53 eV), and by 0.5 at most. That met our own marks. It had no case like this one, with such a species on this sort of substrate, so these values' errors may be larger. A transition metal's own line in a compound is less sure: r²SCAN missed 6 measured shifts of Ti, Cr, Fe and Co between gases by 0.45 eV on average, or 18% (HSE06 by 0.30 eV). The scale of Zr is set in a metallic crystal, and carries over to other materials less well. On such scales r²SCAN's binding energies of gases were off from measurements by -0.1 to +0.1 eV for Sn, -1.2 to -0.3 eV for Ti, -1.1 to -0.3 eV for Cr, +0.3 to +0.4 eV for Fe and +0.2 to +0.9 eV for Co (at most 0.3%), and no other element was tested. A distance between such a line and another element's has that error too, and shifts between like compounds should be surer. On the molecules by which we chose the PAW files, r²SCAN's shifts differed on average from those of all-electron PySCF, whose whole core relaxes, by 0.25 eV for P (7%; 6 molecules; 0.10 eV in the final-state part alone), 0.05 eV for Zr (2%; 4 molecules; 0.05 eV in the final-state part alone) and 0.03 eV for O (2%; 8 molecules; 0.05 eV in the final-state part alone). In tests on a few insulators and semiconductors, a line moved by 0.03 eV on average and 0.16 at most with the holes twice as far apart, at the same coverage (21 holes, in PBEsol); by 0.03 eV on average and 0.10 at most with a thicker slab (9 holes, in PBEsol); by 0.01 eV on average and 0.08 at most with a finer k-mesh (15 holes, in PBEsol); by 0.03 eV on average and 0.13 at most with a cutoff of 600 eV and exact projectors (9 holes, in r²SCAN). Between our thin slabs of one compound, the distance of the substrate's own lines from each other varies by up to about 0.4 eV (0.7 in SrTiO₃). No shift of a surface species from a free molecule was checked against measurements, and such a one also has the error of the face's vacuum level. The lines are for this coverage, and include the field of the species in the other cells. In three PBEsol tests outside metals, a quarter of the coverage moved a line by 0.14 to 0.37 eV, or 14 to 27% of the species' change to the vacuum level. A line also depends on its structure: bonds 0.02 Å shorter moved one molecule's Hf 4f by 0.22 eV.", "substrate": {"about": "Its own lines are of a hole on one atom near the clean slab's middle, which is only 5 Å under its outermost atoms, moved by their initial-state shifts to the mean of that element's atoms there.", "binding_energy_eV": {"Zr 3d5/2": {"r²SCAN": 186.1, "HSE06": 186.12, "PBEsol": 185.78}, "O 1s": {"r²SCAN": 534.66, "HSE06": 534.63, "PBEsol": 534.83}}, "standard_deviation_of_those_atoms'_levels_in_r²SCAN_eV": {"Zr": 0.05, "O": 0.22}, "electronic_permittivity_in_the_slab's_middle_in_r²SCAN": 4.9, "change_of_the_vacuum_level_from_the_clean_face's_in_r²SCAN_eV": -0.28}, "lines": [{"line": "P 2p3/2", "atom": "P1", "which_is": "P in PH3, bonded to 3 H, and to Zr of the surface", "atoms_like_it_with_itself": 1, "bond_lengths_ang": {"H": [1.41, 1.41, 1.41], "surface Zr": [2.95]}, "height_over_the_clean_face's_outermost_heavy_atom_ang": 1.3, "binding_energy_eV": {"r²SCAN": 136.18, "HSE06": 136.24, "PBEsol": 136.1}, "shifts": [{"from": "free PH3's P bonded to 3 H", "eV": {"r²SCAN": -0.86, "HSE06": -0.8, "PBEsol": -0.94}, "initial-state_part_in_r²SCAN_eV": 0.69, "final-state_part_in_r²SCAN_eV": -1.55}], "in_r²SCAN": {"bader_charge_without_and_with_the_hole_e": [1.44, 0.33], "species'_gain_of_bader_electrons_with_the_hole": 0.17, "correction_for_the_hole's_images_already_included_eV": 2.65}}, {"line": "Zr 3d5/2", "atom": "Zr2", "which_is": "surface Zr bonded to 6 O, and to P of the species", "atoms_like_it_with_itself": 1, "bond_lengths_ang": {"O": [2.02, 2.05, 2.09, 2.11, 2.23, 2.33], "species P": [2.95]}, "height_over_the_clean_face's_outermost_heavy_atom_ang": -1.6, "binding_energy_eV": {"r²SCAN": 185.83, "HSE06": 185.83, "PBEsol": 185.53}, "shifts": [{"from": "the substrate's own line", "eV": {"r²SCAN": -0.27, "HSE06": -0.29, "PBEsol": -0.25}, "initial-state_part_in_r²SCAN_eV": -0.35, "final-state_part_in_r²SCAN_eV": 0.08}], "in_r²SCAN": {"bader_charge_without_and_with_the_hole_e": [2.61, 2.65], "correction_for_the_hole's_images_already_included_eV": 2.22}}], "agreement_of_the_functionals": {"shifts_whose_sign_they_agree_on": 2, "shifts_whose_sign_they_disagree_on": 0, "their_mean_span": "0.09 eV, or 16% of the shifts' mean size"}, "clean_face's_top_atoms'_binding_energies_in_r²SCAN_eV": ["Zr bonded to 7 O, 1.2 Å deep: 186.55", "Zr bonded to 6 O, 1.7 Å deep: 185.88", "Zr bonded to 7 O, 2.0 Å deep: 186.24"], "structure": {"about": "In Å, with z along the outward normal. The atoms with lines are numbered, and the rest of the species and the slab's nearest atoms follow.", "cell_ang": [[11.97, 0.0, 0.0], [-4.981, 11.115, 0.0], [0.0, 0.0, 23.0]], "atoms": ["P1 0.00 0.00 0.00", "Zr2 -0.36 -0.40 -2.91", "H 0.10 -1.03 0.96", "H 1.09 0.77 0.45", "H -1.00 0.75 0.67", "O -0.42 -0.79 -4.88", "O -0.76 1.59 -2.61", "O 1.63 0.22 -3.09", "O -1.64 -1.93 -2.23", "O 0.89 -2.19 -2.49", "O -2.52 0.09 -3.63", "H 3.24 0.25 -0.94", "O 1.74 2.61 -1.57", "H 2.26 3.27 -1.09", "O -1.94 3.17 -1.30", "Zr 2.80 -1.58 -3.02", "O 3.68 -0.52 -1.31", "Zr -2.17 0.20 -5.74", "Zr -3.43 -1.89 -3.32", "Zr -0.66 -3.84 -2.56", "Zr -2.84 2.13 -3.02"]}, "run_times": ["the ground state of a slab in VASP, in PBEsol and then r²SCAN and then HSE06, with its answer to a field (130 atoms): 2,571 s on 16 vCPUs (Intel Xeon).", "a core hole of a slab in VASP, in PBEsol and then r²SCAN and then HSE06, 2 runs (130 atoms): 1,684 to 2,692 s each on 16 vCPUs (AMD EPYC)."]}